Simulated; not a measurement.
{"formula": "KSbF6", "space_group": "P4_2/mcm", "property": "elastic stiffness", "method": {"name": "r²SCAN, from the stresses under strains of about 1% with the atoms relaxed, at 0 K", "program": "dft", "known_error": "In our tests of r²SCAN on semiconductors and insulators without moments, the bulk modulus was typically 6% from the measured one (167 crystals), and the shear modulus 4%, mostly too high (57)."}, "notes": ["The constants are the independent ones, in Voigt's notation, with x along a and y in the plane of a and b.", "The values leave out spin–orbit coupling.", "The remaining notes are on the crystal's structure and ground state.", "The gap of a halide in r²SCAN is typically 25 to 35% too narrow, by our tests."], "caution": "Some of these results are doubtful; see the notes after them.", "structure": {"cell": {"a": 5.231, "c": 9.71}, "sites": [["K", "2b", 0, 0, 0.25], ["Sb", "2c", 0.5, 0.5, 0], ["F", "4i", 0.243, 0.243, 0], ["F", "8o", 0.3181, 0.3181, 0.3632]], "relaxed_in": "r²SCAN", "starting_structure": "a calculated one from the Materials Project"}, "values": {"bulk_modulus_GPa": null, "shear_modulus_GPa": null, "young_modulus_GPa": null, "poisson_ratio": null, "elastically_stable": null, "elastic_constants_GPa": {"C11": 31.6, "C12": 20.2, "C13": 16.3, "C33": 28.6, "C44": 0.1, "C66": 9.4}, "density_g_per_cm3": 3.44}, "measured": ["Measured on KSbF6 (cubic, Ia-3): density 3.457 g/cm³."], "ground_state": {"method": "r²SCAN", "program": "dft", "energy_above_hull_meV_per_atom": 0, "magnetic_order": "none"}, "notes_on_the_results": {"notes": ["Hill's mean would give a bulk modulus of 21.8 GPa and a shear modulus of 2.4 GPa. Those may be far off, and don't count as results, since the strain ε₄ costs too little to tell whether the crystal is mechanically stable."]}, "run_times": {"this_property": ["r²SCAN relaxation in a fixed cell for the elastic constants, 4 runs (16 atoms, 64 k-points): from 13 s (4 steps) to 18 s (5 steps) on 16 vCPUs (AMD EPYC), summing to 62 s.", "r²SCAN relaxation in a fixed cell for the elastic constants (16 atoms, 64 k-points, 2 steps): 16 s on 4 vCPUs (AMD EPYC).", "Together these used 18 vCPU-minutes."]}}